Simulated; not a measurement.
{"formula": "ScNiBi", "space_group": "F-43m", "property": "point defect", "of": {"defect": "Sb on Bi's site"}, "method": {"name": "r²SCAN supercell at one k-point, searched from several starting structures in PBEsol, corrected for its size, and set against HSE06's band edges", "program": "VASP 6.6.1, with our DFT code for the band edges and the permittivity, and pydefect 0.10.1 for the correction", "known_error": "This sort of defect wasn't checked systematically, but donors' levels deeper than 0.1 eV were 0.4 eV from measured ones on average, and anion vacancies' 0.6 eV; formation energies were 0.5 eV off for Schottky and Frenkel pairs, nearly all in halides, and a like calculation of neutral oxygen vacancies was 0.8 eV off."}, "notes": ["An electron that might trap itself beside it wasn't sought. Only the nearest neighbours are listed, so longer bonds may be left out.", "The remaining notes are on the crystal's structure and ground state.", "Without spin–orbit coupling, the gap in r²SCAN of a compound of Pb, Bi or Po can be far wider than the real one, as it is in PbTe and Bi₂Te₃."], "values": {"host_band_gap_eV": 0.26, "stable_charges": [0], "transition_levels": [], "formation_energy_with_fermi_level_at_valence_band_top_eV": {"0": -0.03}, "formation_energy_with_fermi_level_in_mid_gap_eV": -0.03, "growth_for_these_energies": {"favours_the_defect": "most", "chemical_potentials_from_elements_at_0_K_eV": {"Sb": -0.85, "Bi": 0.0}, "in_equilibrium_with": ["solid ScNiSb from the Materials Project"]}}, "structure": {"cell": {"a": 6.21}, "sites": [["Sc", "4a", 0, 0, 0], ["Ni", "4c", 0.25, 0.25, 0.25], ["Bi", "4b", 0.5, 0.5, 0.5]], "relaxed_in": "r²SCAN", "starting_structure": "a calculated one from the Materials Project"}, "ground_state": {"method": "r²SCAN", "program": "our DFT code", "energy_above_hull_meV_per_atom": 0, "magnetic_order": "none"}, "notes_on_the_results": {"notes": ["Charges from +2 to −2 were calculated, in a supercell of 48 atoms whose images lie 10.8 Å apart. There, at one mean-value k-point, away from Γ, VASP relaxed 15 defect structures with PBEsol, and then, with r²SCAN, the best at each charge that the defect held. A relaxation stops, often at its first step in the second functional, once it is predicted to gain under 4 meV more in the first or 8 meV in the second, and that gain is counted. One that runs out of steps may have up to 50 meV left. The size correction (after Kumagai and Oba) uses a static permittivity of 24.", "Aligned by the mean electrostatic potential, HSE06's valence-band top lies 0.02 eV below r²SCAN's, and its conduction-band bottom 0.01 eV below r²SCAN's, whose gap is 0.25 eV with the supercell's settings. These values leave out spin–orbit coupling, which narrows the ground state's gap by 0.05 eV. Unless it is said below, a deep level stays put while those edges move, so its depth changes by that edge's shift.", "The defect is neutral at every Fermi level, with no level in the gap.", "At a charge of 0, it has 4 Ni at 2.63 Å and 6 Sc at 3.08 Å, where Bi had 4 Ni at 2.69 Å and 6 Sc at 3.10 Å.", "When neutral it costs about nothing, so it mixes freely with the host."]}, "run_times": {"this_property": ["Our DFT code, r²SCAN single point (3 atoms, 6×6×6 k-mesh): 5 s on 4 vCPUs (AMD EPYC).", "Our DFT code, HSE06 single point with band energies (3 atoms, 6×6×6 k-mesh, bands at 1 k-point): 13 s on 16 vCPUs (AMD EPYC).", "Our DFT code, r²SCAN single point with band energies (3 atoms, 7×7×7 k-mesh, bands at 4 k-points): 6 s on 4 vCPUs (AMD EPYC).", "Our DFT code, r²SCAN DFPT Γ-point phonons, permittivity and Born charges with their ground state (3 atoms, 7×7×7 k-mesh, further k-points of its own for the field's response): 20 s on 4 vCPUs (AMD EPYC).", "pydefect, finite-size charge corrections, 12 runs: 1 to 3 s each on 4 vCPUs (AMD EPYC), summing to 25 s.", "Its runs, timed or not, include those on the perfect crystal, and any on an element, but not those behind its hull of competing phases."]}}